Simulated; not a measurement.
{"film": "amorphous ZnSnO₃", "guest": "Rb", "method": "Plane-wave PAW DFT in our DFT code, at Γ, in fixed periodic cells with one added atom of the guest. Many starts were proposed by a learned potential, and r²SCAN found every structure here, with a cutoff of 330 eV, coarse grids and a held total spin. Energies are single points at those structures, with a free spin and the program's search for lower electronic states, in r²SCAN, r²SCAN+rVV10 and PBEsol at 570 eV, and in HSE06 and DD-PBE0 at 510 eV. (The cutoffs are smooth, and the program's warnings quote their upper ends, 10% higher.) Another method may prefer another site, spin or path than r²SCAN's. DD-PBE0 is PBE0 with 1/ε∞ of exact exchange, here 0.24. A full shell with a wide gap was tested for a magnetic state only in r²SCAN. There is no spin–orbit coupling, and no thermal or zero-point term. A cell's highest filled and lowest empty Kohn–Sham levels are given where they lie at the guest, shifted for its images, which can put them outside the gap.", "cells": "The film is modelled by 6 periodic cells, with no surface, which were chosen from 8 for a low energy and a wide gap. First the learned potential PET-MAD-S 1.6 quenched them from the melt at a median rate of about 60 K/ps, with springs to keep hot anions from pairing. r²SCAN, in an earlier build of our DFT code, then aged each by keeping whichever of over 100 local disturbances lowered it, and r²SCAN+rVV10 relaxed it to zero stress. This record uses 2 of them.", "check_against_measurements": "We found no measured energy of solution or charge level to check these against. Ten ions' bonds in silica, two silicate glasses and As₂Se₃ were a mean of 3.7% from those in X-ray absorption, and mostly too long, which missed our mark of 3%. The measured ions have compensating charges nearby, which these lack, and six are in a glass of another composition.", "known_errors": "Cells scatter by a median 0.14 eV, and in 10 trials another seed's first search moved the stablest energy by a mean of 0.15 eV (each about 6% of a typical one), and at worst by 0.65 eV. In cells four times as large, 9 energies at charge +1 moved by a mean of 0.02 eV (about 1%), 16 at +2 by 0.10 eV (2%), and 10 at higher charges by 0.25 eV (5%), and at worst by 0.53 eV. About a tenth of charged sites have a potential that is centred away from the guest, and can be further off. VASP's r²SCAN, at the same structures, differed from 21 energies of solution by a mean of 0.04 eV (1.5%). A search twice as hard found a site over 0.1 eV lower for 16 of 81 charges, and ended that much higher for 3. Real films have rarer and deeper sites, and other defects, than a few small cells do, and their density may differ.", "film_alone": {"atoms_in_a_cell": {"O": 63, "Sn": 21, "Zn": 21}, "density_g_per_cm3": 6.42, "r²SCAN_permittivity_at_Γ_as_a_median_of_three_cells": {"static": 15.03, "optical": 4.12}, "gap_at_Γ_eV": {"r²SCAN": 1.27, "r²SCAN+rVV10": 1.23, "PBEsol": 0.72, "HSE06": 2.41, "DD-PBE0": 3.04}}, "definitions": "An energy of solution is that of moving one atom from its own crystal (bcc Rb, relaxed in each semilocal method on a dense mesh), or from the vacuum, to the lowest site found in a cell. Any electrons go to or from the middle of that method's gap. A real contact sets another Fermi level, and each eV higher adds the charge × 1 eV, so a negative energy needn't mean that the metal dissolves. A charge is the whole cell's, and needn't be the guest's oxidation state. Its images are corrected by Kumagai and Oba's scheme. Charges from 0 to +1 were tried. A learned potential relaxed over 100 starts in a cell, in its voids and its bonds, and at each charge r²SCAN relaxed the lowest few and some others. The guest replaces no atom, so a slow reaction with the film could end lower. A charge has values only if r²SCAN leaves no loose electron, hole or spin in the film in at least half of the cells, though the film's own bonds may take up or give a pair of electrons. A level under 0 or over the gap lies in a band. Two of the film's atoms count as bonded up to 0.33 Å over their covalent radii's sum, unless both are Si, Ge, B or P and they share two or more N, O or C neighbours. A bond is listed as broken or made only if their distance also changes by over 0.5 Å, and a metal's contacts with metals, Si or Ge aren't listed.", "stablest_charge_at_mid-gap": {"r²SCAN": "+1", "r²SCAN+rVV10": "+1", "PBEsol": "+1", "HSE06": "+1", "DD-PBE0": "+1"}, "its_mean_energy_of_solution_eV": {"from_its_crystal": {"r²SCAN": -1.89, "r²SCAN+rVV10": -2.26, "PBEsol": -2.02}, "from_the_free_atom": {"r²SCAN": -2.63, "r²SCAN+rVV10": -3.09, "PBEsol": -2.85, "HSE06": -2.52, "DD-PBE0": -2.55}}, "references'_moments_μB": {"the_free_atom": 1.0}, "methods_agree_on": {"the_sign_from_its_crystal": true, "the_sign_from_the_free_atom": true}, "by_charge": {"+1": {"mean_from_its_crystal_eV": {"r²SCAN": -1.89, "r²SCAN+rVV10": -2.26, "PBEsol": -2.02}, "mean_from_the_free_atom_eV": {"r²SCAN": -2.63, "r²SCAN+rVV10": -3.09, "PBEsol": -2.85, "HSE06": -2.52, "DD-PBE0": -2.55}, "r²SCAN_lowest_sites": {"cell 1": {"from_its_crystal_eV": -1.9, "charge_correction_in_that_eV": 0.13, "film's_bonds_changed": {"broken": {"Zn–O": 7, "Sn–O": 1}, "made": {"Zn–O": 5, "Sn–O": 2}}, "neighbours_Å": "O 2.60, O 2.65, O 2.68, O 2.75, O 2.83, O 2.85, O 2.88, O 2.95, Zn 3.03, O 3.25, O 3.28", "guest's_Bader_charge_e": 0.83, "cell's_moment_μB": 0, "atoms_within_3.6_Å_of_the_guest_xyz": "O -1.41 1.87 -1.12; O -1.59 -1.22 1.73; O 1.17 2.40 0.14; O 1.29 -1.26 2.08; O -2.66 -0.60 -0.74; O 2.84 0.02 -0.25; O 0.82 0.66 -2.68; O 1.60 -1.94 -1.55; Zn 2.46 -1.66 0.63; Zn -2.16 0.58 2.19; Zn 0.20 2.49 -1.98; Zn -2.28 0.61 -2.20; O -0.50 0.69 3.13; O -0.78 -3.16 -0.40; Sn 2.52 -0.27 -2.23; Sn -2.50 -2.38 0.33; Sn -0.31 -1.36 3.29"}, "cell 2": {"from_its_crystal_eV": -1.88, "charge_correction_in_that_eV": 0.17, "film's_bonds_changed": {"broken": {"Zn–O": 1}, "made": {"Zn–O": 1}}, "neighbours_Å": "O 2.57, O 2.60, O 2.81, O 2.81, O 2.82, O 2.89, O 2.91, O 3.03, Zn 3.14", "guest's_Bader_charge_e": 0.82, "cell's_moment_μB": 0, "atoms_within_3.6_Å_of_the_guest_xyz": "O -2.10 -1.39 0.50; O 2.14 1.22 -0.83; O -1.19 2.32 -1.05; O 1.99 0.40 1.96; O 0.29 -2.67 0.85; O 0.29 2.25 1.80; O -0.08 0.84 -2.79; Zn 0.69 2.39 -1.73; O -0.80 -0.44 2.89; Zn 0.79 -2.80 -1.17; Zn -3.17 0.20 0.38; Sn -1.30 -2.15 2.12; Sn 2.30 2.20 1.07; Zn -2.45 -2.09 -1.26; Sn 0.60 0.90 3.35; O -3.08 -0.21 -1.78; O 2.17 -1.89 -2.14"}}}}, "charges_with_no_value": {"0": "In r²SCAN an electron lies in the film, away from the guest, in most or all of the cells."}, "run_times": ["the guest's starting places, by geometry alone, 2 runs: 6 s each on 4 vCPUs (AMD EPYC 9755).", "relaxations with a learned potential, and not DFT, 8 runs (106 atoms): 7 to 23 s each on one shared H100.", "relaxations at each charge, in r²SCAN at the searches' cutoff, in our DFT code, 2 runs (106 atoms): 31 to 34 s each on one H100.", "single points in r²SCAN, then r²SCAN+rVV10, then PBEsol, with the search for lower states, in our DFT code, 4 runs (105 to 106 atoms): 123 to 264 s each on 8 vCPUs (AMD EPYC, AMD EPYC 9755).", "single points in HSE06, then DD-PBE0, with the search for lower states, in our DFT code, 2 runs (105 atoms): 32 to 37 s each on one H200.", "relaxations at each charge, in r²SCAN at the searches' cutoff, in our DFT code, 2 runs: 1 to 2 s each on 4 vCPUs (AMD EPYC 9755).", "single points in HSE06, then DD-PBE0, with the search for lower states, in our DFT code, 2 runs (106 atoms): 31 to 32 s each on one H100.", "relaxations of the film with the guest taken out, in r²SCAN at the searches' cutoff, in our DFT code, 2 runs (105 atoms): 112 to 131 s each on 4 vCPUs (AMD EPYC 9755).", "single points in r²SCAN, with the search for lower states, in our DFT code, 2 runs (105 atoms): 53 to 67 s each on 8 vCPUs (AMD EPYC 9755).", "the free atom in r²SCAN, in our DFT code (1 atoms): 24 s on 8 vCPUs (AMD EPYC).", "the free atom in r²SCAN+rVV10, in our DFT code (1 atoms): 31 s on 8 vCPUs (AMD EPYC).", "the free atom in PBEsol, in our DFT code (1 atoms): 10 s on 8 vCPUs (AMD EPYC).", "the free atom in HSE06, in our DFT code (1 atoms): 27 s on 8 vCPUs (AMD EPYC).", "the free atom in DD-PBE0, in our DFT code (1 atoms): 50 s on 8 vCPUs (AMD EPYC).", "the guest's own crystal, relaxed in r²SCAN, in our DFT code (1 atoms): 12 s on 8 vCPUs (AMD EPYC).", "the guest's own crystal, relaxed in r²SCAN+rVV10, in our DFT code (1 atoms): 15 s on 8 vCPUs (AMD EPYC).", "the guest's own crystal, relaxed in PBEsol, in our DFT code (1 atoms): 9 s on 8 vCPUs (AMD EPYC)."]}